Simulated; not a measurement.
{"property": "capture of carriers at a defect's level", "host": "monoclinic HfO₂", "formula": "HfO2", "space_group": "P2_1/c", "defect": "Mg on a site of Hf next to Mg on a site of Hf", "symbol": "Mg_Hf–Mg_Hf", "level": "(+1/0)", "series": ["Capture at the levels of Mg_Hf–Mg_Hf in monoclinic HfO₂", "Capture at the (+1/0) level of Mg_Hf in monoclinic HfO₂, alone and with a neighbouring defect"], "method": "Every value is calculated by DFT, and not measured, in our plane-wave PAW DFT code. Each is under its method's name: the screened hybrid HSE06; DD-r²SCAN, which is r²SCAN with a share of 1/ε∞ = 0.22 of unscreened exact exchange; the middle-range hybrid HISS; or plain r²SCAN, whose gap is too narrow. The cell has 144 sites, on r²SCAN's lattice, with one mean-value k-point and smooth cutoffs centred on 510 eV (HSE06 and HISS) and 540 eV (DD-r²SCAN and r²SCAN). Each charge's start came from a search of many sites, shapes and spins in r²SCAN and HSE06, on an earlier build, or from further HSE06 relaxations that bettered it. HSE06 relaxed those starts. To find two states that a downhill path joins, one charge's structure is then given the other charge and relaxed. Each method relaxed both states at those spins, and followed each along the line through the minima, with closed shells kept unpolarised. Lower electronic states were searched for at both minima's structures, and not at the other points. The points take a looser SCF tolerance than the default, which moved a test's energy by under 0.2 meV. Where the carrier leaves its orbital on the defect, the difference of the two curves is extended as a straight line. Levels have Kumagai and Oba's correction (Phys. Rev. B 89, 195205), and count from that method's own band edges. The ions beyond the cell are added, as a second vibration that a point charge displaces, to the relaxation energies, Huang–Rhys factors, light, barriers and cross-sections. Cross-sections follow Alkauskas, Yan and Van de Walle (Phys. Rev. B 90, 075202), on each method's anharmonic curves. All take HSE06's electron–phonon coupling with the bands within 26 meV of the edge, uncorrected for the cell's charge, and a point charge's Sommerfeld factor at HSE06's harmonic mean mass. That analysis is by our own code. There is no spin–orbit coupling, dispersion term, vibrational entropy or narrowing of the gap by vibrations.", "lab_check": {"result": "This kind missed most of the marks that were set before it was compared with measurements. Only its levels passed. The figures are HSE06's, mostly for Si, Ge and GaN, and no gate oxide or silicon nitride was checked.", "levels": "Passed in HSE06 and DD-r²SCAN, and missed in the other two. 55 of 57 were found, and missed by 0.13 eV on average (10% of the gap), and by up to 0.67. DD-r²SCAN's missed by 0.13, HISS's by 0.18 and r²SCAN's by 0.28. Differences within a host missed by 0.14 eV, which is 90% of their mean size, though those over 0.2 eV had the right sign in 93% of pairs. The only three in oxides (Ga₂O₃ and ZnO) were all about 0.4 eV too shallow (34 to 71% of their depth). HSE06's gaps of GaN and AlN are 8% too narrow, and the other hybrids' 5 to 16% too wide. Oxides' gaps may be further off.", "relaxation_energies": "Missed. 20 were too large by 0.17 eV on average (53% of the measured mean), as an offset and not a factor, and the other hybrids' were larger still. In GaN about 0.07 eV of that comes from how the measured ones are defined. Changes within a host were good to 28%, and those over 0.1 eV had the right sign in 96% of pairs. Ten phonon energies were 37% too low, largely as they leave out the ions beyond the cell.", "light": "Missed. All 16 energies were too low, by 0.45 eV on average (17%; DD-r²SCAN's missed by 12% and HISS's by 11%) and by up to 1.3 in ZnO, though changes over 0.2 eV within a host all had the right sign. Ten widths in GaN were within 11% on average, but their order was unreliable.", "cross_sections": "Missed badly. 30 of 44 got a value. The 16 that release under three times their relaxation energy were off by a median factor of 10, and by up to 10⁵. The other 14 were off by a median factor of about 6,000, and by up to 10¹⁰ or more, nearly all too low, as were all 7 at attractive centres.", "barriers": "Missed. The cross-sections' own had a value for only 11, which missed by 0.02 eV on average, or as much as their size. Of the 16 classical barriers on the curves, 8 were under 0.1 eV, and the rest were 0.12 to 2.3 eV. So a high barrier or a small cross-section here doesn't show that the real capture is slow."}, "known_error": "A random sample, of 69 levels of 25 defects, was repeated in HSE06 in a cell about twice as large, at one k-point. In gaps over 2 eV the levels moved by 0.3% of the gap on average, the relaxation energies by 1.5% of their mean and the barriers by 5% of theirs. In narrower gaps those were 1.3%, 7% and 27%, the last mostly in a few cases. Cross-sections typically moved under twofold, but at worst by over 10⁵ (in Ge). By the later, fuller set of those repeats, about one in nine distances between the minima, and one in seven Huang–Rhys factors, moved by 10% or more. Searching 26 crossings in all coordinates changed their barriers by about 20% of their mean, and lowered 5 by over 0.1 eV. In a small cell, VASP's HSE06 repeated 172 sums of the two relaxation energies to 0.3% of their mean in the wider gaps, and to 0.5% in the narrower. In one more it ended in another electronic state, and was 55% higher. A barrier that rests on an extended curve is rough. Searching 61 defects again, with three times the random moves, found a lower state at 7 of their 183 stable charges (4%).", "definitions": "Q is the mass-weighted distance along the straight line from the higher charge's minimum (x = 0) to the lower's (x = 1). A charge's relaxation energy is its energy at the other's structure above its own minimum. Its phonon energy is from the cell's curvature along Q about that minimum, and its Huang–Rhys factor counts the phonons in its relaxation. A barrier on the curves is the least classical energy at which the two states meet, with the carrier at its band's edge. Tunnelling or a crossing off the line can make a real activation energy far lower, and a repulsive centre's field adds to it. Marcus's is (released − λ)²/4λ, for the mean relaxation energy λ, where the two are within twofold. A capture is inverted if it releases more than the final charge's relaxation energy. Light's energies are vertical ones, between the level and that band's edge. They're given where they lie in the gap and both charges keep the carrier on the defect, and don't show that it glows. A width is at half height, for a Gaussian. It takes one vibration along the line for all those in the cell, and so is narrower than they would give wherever soft and stiff ones both take part. A cross-section is for direct capture by many phonons alone, into one final structure, and is the coefficient over √(3kT/m), with the density-of-states mass. It leaves out capture through excited or hydrogen-like states, other vibrations, Auger capture and light, so a real one can be far larger. The carrier is taken to be in its band, though many oxides trap holes by themselves. A host's atom between the sites, with an empty site beside it, has sometimes just swung aside by about 1 Å, with its bonds whole. A small v is a vacancy.", "notes_with_values_in_HSE06_unless_they_name_another_method": ["In this host HSE06 traps a hole with no defect, about 0.11 eV from its band's edge. So a defect binds one only by as much as its level is deeper than that.", "Some of these results are doubtful; see the notes after them."], "band_gap_eV": {"HSE06": 5.72, "DD-r²SCAN": 6.58, "HISS": 6.58, "r²SCAN": 4.59}, "level_above_valence_band_eV": {"HSE06": 0.59, "DD-r²SCAN": 1.11, "HISS": 1.18, "r²SCAN": -0.1}, "distance_between_the_minima_u½Å": {"HSE06": 3.22, "DD-r²SCAN": 3.28, "HISS": 3.32, "r²SCAN": 2.7}, "longest_move_of_an_atom_Å": {"HSE06": 0.17, "DD-r²SCAN": 0.18, "HISS": 0.19, "r²SCAN": 0.14}, "part_of_each_relaxation_energy_from_ions_beyond_the_cell_eV": 0.28, "states": [{"charge": 1, "net_spin_μB": 1, "structure_in_HSE06": "One O lies between the sites, with 2 O at 1.41 to 1.43 Å, 2 Hf at 2.42 to 2.50 Å and 1 Mg at 2.46 Å. One Mg lies 0.41 Å from a 7-fold site of Hf, with 7 O at 1.99 to 2.46 Å. One Mg lies on a 7-fold site of Hf, with 6 O at 1.99 to 2.19 Å. A 3-fold site of O is empty, 2.89 Å from the O, 2.36 Å from the Mg and 2.36 Å from the Mg.", "relaxation_is_a_rough_one_from_an_extended_curve_in": "HSE06, DD-r²SCAN and r²SCAN", "relaxation_energy_eV": {"HSE06": 1.25, "DD-r²SCAN": 1.34, "HISS": 1.48, "r²SCAN": 0.78}, "phonon_energy_meV": {"HSE06": 28, "DD-r²SCAN": 29, "HISS": 30, "r²SCAN": 21}, "Huang_Rhys_factor": {"HSE06": 38.0, "DD-r²SCAN": 40.0, "HISS": 43.0, "r²SCAN": 27.0}}, {"charge": 0, "net_spin_μB": 0, "structure_in_HSE06": "One O lies between the sites, with 2 O at 1.41 to 1.43 Å, 2 Hf at 2.41 to 2.50 Å and 1 Mg at 2.46 Å. One Mg lies 0.41 Å from a 7-fold site of Hf, with 7 O at 1.99 to 2.46 Å. One Mg lies on a 7-fold site of Hf, with 6 O at 2.03 to 2.37 Å. A 3-fold site of O is empty, 2.89 Å from the O, 2.37 Å from the Mg and 2.34 Å from the Mg.", "relaxation_energy_eV": {"HSE06": 1.38, "DD-r²SCAN": 1.44, "HISS": 1.53, "r²SCAN": 1.03}, "phonon_energy_meV": {"HSE06": 32, "DD-r²SCAN": 32, "HISS": 33, "r²SCAN": 30}, "Huang_Rhys_factor": {"HSE06": 38.0, "DD-r²SCAN": 40.0, "HISS": 41.0, "r²SCAN": 28.0}}], "electron_capture": {"reaction": "Mg_Hf–Mg_Hf(+1) + e⁻ → Mg_Hf–Mg_Hf(0)", "centre": "attractive", "energy_released_eV": {"HSE06": 5.13, "DD-r²SCAN": 5.47, "HISS": 5.39, "r²SCAN": 4.69}, "barrier_on_the_curves_eV": {"HSE06": "over 2.5", "DD-r²SCAN": "over 2.5", "HISS": "over 2.5", "r²SCAN": "over 2.5"}, "Marcus's_barrier_eV": {"HSE06": "over 2.5", "DD-r²SCAN": "over 2.5", "HISS": "over 2.5", "r²SCAN": "over 2.5"}, "emitted_light_eV": {"HSE06": 3.75, "DD-r²SCAN": 4.03, "HISS": 3.87, "r²SCAN": 3.65}, "its_width_at_0_K_eV": {"HSE06": 0.55, "DD-r²SCAN": 0.56, "HISS": 0.57, "r²SCAN": 0.54}, "doubts_on_the_cross_section": "In HSE06 the capture releases over three times its relaxation energy, where one vibration gives far too little, and other routes usually take over. The coupling along the line is very weak, as it is where symmetry forbids it, so other vibrations, or a band just past the edge, may carry the capture. An attractive centre often captures much faster through its hydrogen-like states.", "direct_multiphonon_cross_section_at_300_K_cm²": {"HSE06": "under 1e-24", "DD-r²SCAN": "under 1e-24", "HISS": "under 1e-24", "r²SCAN": "under 1e-24"}, "in_HSE06": {"coupling_eV_per_u½Å": 0.0005, "coupling_taken_at": "Mg_Hf–Mg_Hf(+1)", "Sommerfeld_factor_at_300_K": 10.0}}, "hole_capture": {"reaction": "Mg_Hf–Mg_Hf(0) + h⁺ → Mg_Hf–Mg_Hf(+1)", "centre": "neutral", "energy_released_eV": {"HSE06": 0.59, "DD-r²SCAN": 1.11, "HISS": 1.18, "r²SCAN": -0.1}, "barrier_rests_on_an_extended_curve_in": "HSE06, DD-r²SCAN and r²SCAN", "barrier_on_the_curves_eV": {"HSE06": 0.09, "DD-r²SCAN": 0.01, "HISS": 0.02}, "Marcus's_barrier_eV": {"HSE06": 0.1, "DD-r²SCAN": 0.01, "HISS": 0.02, "r²SCAN": 0.28}, "absorbed_light_that_frees_the_carrier_eV": {"HSE06": 1.97, "DD-r²SCAN": 2.55, "HISS": 2.71, "r²SCAN": 0.93}, "doubts_on_the_cross_section": "A value over 1.4e-14 cm² passes what s-wave scattering allows at 300 K, so it only shows that the capture is very fast.", "direct_multiphonon_cross_section_at_300_K_cm²": {"HSE06": 8.7e-16, "DD-r²SCAN": 2e-14, "HISS": 1.6e-14, "r²SCAN": 8e-19}, "its_range_among_the_hybrids_in_decades": 1.4, "in_HSE06": {"coupling_eV_per_u½Å": 0.029, "coupling_taken_at": "Mg_Hf–Mg_Hf(+1)", "Sommerfeld_factor_at_300_K": 1.0, "coefficient_at_300_K_cm³_per_s": 5.8e-09, "cross_section_cm²": {"150 K": 3.4e-16, "450 K": 1.4e-15}, "its_activation_energy_near_300_K_eV": 0.04}}, "agreement_between_methods": {"the_level_lies": {"in the gap's lower half": "HSE06, DD-r²SCAN and HISS", "outside the gap": "r²SCAN"}, "the_lower_barrier_on_the_curves_is": {"the hole's": "HSE06, DD-r²SCAN, HISS and r²SCAN"}, "the_electron's_capture_is": {"inverted": "HSE06, DD-r²SCAN, HISS and r²SCAN"}, "the_hole's_capture_is": {"not inverted": "HSE06, DD-r²SCAN, HISS and r²SCAN"}, "range_of_λ_among_the_hybrids_as_percent_of_its_mean": 13}, "atoms_in_HSE06": {"orbital_that_takes_the_carrier": "By Löwdin's projections at x = 0.5 and one k-point, which can make like atoms differ, it has 71% on O10 (mostly p), 6% on O14 (mostly p) and 6% on O13 (mostly p), and 5% on the half of the atoms that is furthest from the defect.", "bonds_and_near_distances_that_change_most_Å_from_+1_to_0": ["Hf1–O10 2.304 → 2.119", "Hf2–O10 2.191 → 2.007", "O12–Mg2 2.195 → 2.370", "Hf2–O15 2.183 → 2.309", "Hf2–O16 2.095 → 2.215", "O10–Mg2 2.155 → 2.036"], "columns": "atom | place at x = 0, in Å from the defect's middle | move to x = 1, in Å | moments at x = 0 and 1, in μB | Bader charges likewise", "nearest_atoms": ["O1 | 0.19 -1.64 0.06 | 0.00 0.00 0.00 | 0.00 0.00 | -0.22 -0.22", "Mg1 | 1.67 0.14 0.86 | 0.01 0.00 -0.01 | 0.00 0.00 | 1.76 1.76", "Mg2 | -1.41 0.36 -1.47 | 0.10 0.12 -0.07 | 0.01 0.00 | 1.76 1.76", "O2 | 0.35 -0.49 -0.75 | 0.01 0.00 -0.01 | 0.00 0.00 | -0.73 -0.73", "O3 | 0.00 -1.16 1.40 | 0.00 0.00 0.00 | 0.00 0.00 | -0.72 -0.72", "O4 | 1.99 1.54 2.24 | 0.00 0.01 -0.01 | 0.00 0.00 | -1.45 -1.45", "O5 | -1.90 -1.02 -2.81 | 0.02 0.02 0.00 | 0.00 0.00 | -1.45 -1.45", "O6 | -2.48 1.61 -0.26 | -0.02 0.00 0.00 | 0.01 0.00 | -1.47 -1.47", "O7 | 2.88 -1.09 -0.24 | 0.01 0.00 0.00 | 0.00 0.00 | -1.45 -1.45", "O8 | 2.41 1.65 -0.40 | 0.00 -0.02 0.00 | 0.00 0.00 | -1.44 -1.45", "O9 | 2.42 -1.04 2.47 | 0.00 0.01 0.00 | 0.00 0.00 | -1.44 -1.44", "O10 | 0.02 1.88 -1.99 | -0.03 0.07 -0.05 | 0.84 0.00 | -0.84 -1.42", "O11 | -2.34 1.58 -3.02 | -0.06 0.00 0.00 | 0.01 0.00 | -1.43 -1.44", "O12 | -2.38 -1.11 -0.15 | 0.00 -0.01 0.01 | 0.00 0.00 | -1.41 -1.40", "Hf1 | -0.79 2.66 -4.00 | 0.04 -0.05 0.08 | 0.01 0.00 | 2.77 2.77", "O13 | 0.43 1.17 -4.65 | 0.02 -0.01 -0.06 | 0.04 0.00 | -1.34 -1.36", "Hf2 | 1.81 3.12 -1.78 | -0.15 -0.08 -0.02 | 0.01 0.00 | 2.76 2.76", "O14 | 0.51 4.52 -1.08 | 0.04 0.10 -0.02 | 0.04 0.00 | -1.34 -1.36", "O15 | 2.86 4.16 -0.16 | -0.01 -0.01 0.01 | 0.00 0.00 | -1.40 -1.41", "O16 | 3.30 4.22 -2.77 | -0.02 -0.02 -0.01 | 0.00 0.00 | -1.40 -1.41"]}, "curves_in_HSE06": {"columns": "x | Q in u½Å | the cell's energy in eV above its own minimum, of Mg_Hf–Mg_Hf(+1) | of Mg_Hf–Mg_Hf(0). Brackets mark a point that the curve leaves out, as one charge's electrons are changing their state there or before it, and a dash one that wasn't obtained.", "points": ["-1.61 | -5.18 | 2.606 | 6.570", "-1.18 | -3.81 | 1.403 | 4.717", "-0.78 | -2.50 | 0.601 | 3.215", "-0.38 | -1.23 | 0.144 | 2.009", "0.00 | 0.00 | 0.000 | 1.095", "0.25 | 0.81 | 0.061 | 0.633", "0.50 | 1.61 | 0.239 | 0.290", "0.75 | 2.42 | (0.499) | 0.075", "1.00 | 3.22 | (0.646) | 0.000", "1.34 | 4.34 | (0.792) | 0.155", "1.67 | 5.39 | (1.232) | 0.620", "1.99 | 6.42 | (2.007) | 1.422", "2.31 | 7.45 | (3.183) | 2.626"]}, "host_crystal": {"primitive_cell_Å": ["5.1136 0.0000 -0.0068", "0.0000 5.1816 0.0000", "-0.8647 0.0000 5.2237"], "supercell_matrix": [[-1, 2, -1], [1, 2, 1], [2, -1, -1]], "nearest_image_Å": 12.4, "means_over_directions_in_r²SCAN": {"optical_permittivity": 4.55, "static_permittivity": 17.6, "mean_longitudinal_optical_phonon_meV": 83}, "masses_of_one_band_and_valley_in_HSE06": {"electron": {"density_of_states": 1.6, "harmonic_mean": 1.3}, "hole": {"density_of_states": 3.1, "harmonic_mean": 2.7}}}, "notes_on_the_results": {"notes_with_values_in_HSE06_unless_they_name_another_method": ["In r²SCAN the level lies outside the gap, so one of the two charges would give up its carrier to a band."]}, "run_times": ["HSE06 relaxation and search for lower electronic states in our DFT code, 3 runs (144 atoms): 28 to 34 s each on one H100.", "HSE06 in our DFT code: both charges' relaxations, the points of both curves, and the searches for lower electronic states (144 atoms): 256 s on one H100.", "HSE06 relaxation of the perfect supercell, and band edges in the primitive cell, in our DFT code (144 atoms): 19 s on one H200.", "HSE06 electron–phonon couplings with the band edges in our DFT code (144 atoms): 142 s on one H100.", "DD-r²SCAN in our DFT code: both charges' relaxations, the points of both curves, and the searches for lower electronic states (144 atoms): 327 s on one H100.", "DD-r²SCAN relaxation of the perfect supercell, and band edges in the primitive cell, in our DFT code (144 atoms): 17 s on one H200.", "HISS in our DFT code: both charges' relaxations, the points of both curves, and the searches for lower electronic states (144 atoms): 293 s on one H100.", "HISS relaxation of the perfect supercell, and band edges in the primitive cell, in our DFT code (144 atoms): 49 s on one H200.", "r²SCAN in our DFT code: both charges' relaxations, the points of both curves, and the searches for lower electronic states (144 atoms): 1,883 s on 32 vCPUs (AMD EPYC 9755).", "r²SCAN relaxation of the perfect supercell, and band edges in the primitive cell, in our DFT code (144 atoms): 20 s on 32 vCPUs (AMD EPYC)."]}